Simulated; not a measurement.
{"series": "Fe through openings in monolayer 1T-SnS₂", "what_changes": "the opening", "about": "These values are gathered from the members' own records, and the series may have further members that aren't given here. A pair of members is compared in the methods that have both. The methods disagree on it if two put it in opposite orders, each by more than any stated margin, and it's otherwise too close to tell if one is within that margin. Signs are counted likewise. A percentage is null where the mean size is within the margin. Agreement between methods doesn't show that they're right.", "quantities": [{"quantity": "the barrier for one neutral atom to pass through, from where it lands on the upper face (0 where it falls into the opening; a low one can hide a deep trap, as it leaves out the energy to get away), in eV", "methods_and_checks": ["Plane-wave PAW DFT in our DFT code, on a neutral, free-standing sheet. r²SCAN+rVV10 (in TaS₂ and NbS₂, rev-vdW-DF2) relaxed the minima and paths, which the learned potential PET-MAD-S 1.6 proposed, and the other functionals are single points at its structures. The barriers are unchecked, as we found no measured one for a metal's passage through a known opening. Against related measurements, mostly on supported sheets or bulk crystals, r²SCAN+rVV10 missed two of our marks. Taking a top under the free atom's energy plus 0.3 eV as passable, it gave 4 of 5 reported outcomes (3 of them inferred with DFT's help), but not the only one that was blocked, Au at bilayer silica. For K on graphene it gave a binding 46% (0.46 eV) stronger, and a height just over 7% lower, than those on graphite, against marks of 25% and 7%. It met our marks on 6 bond lengths in graphene's holes (1.2% off on average; 4 are EXAFS fits of N-doped carbon powders) and on adatoms' sites and magnetism (5 of 6 right, but not Co's site). The search can miss a lower path or minimum. A second one, with other random starts and twice the effort, moved 5 of 58 random cases' barriers by over 0.1 eV: one down by 0.4 eV (53%), and four up by 8 to 14%. Another learned potential led DFT to a barrier over 0.1 eV lower in 2 of 27 (by 4 to 5%), and to such a deeper minimum in 1 of 28 (by 7% of its binding). Cells about twice as large moved 10 barriers by 0.05 eV on average (1.5% of their mean, but 45% of the smallest), and their binding energies by up to 7%, though the cases that depend most on the k-mesh weren't among them. In 4 cases VASP, on the same structures, differed by up to 0.02 eV in the barrier (at most 8%) and up to 0.13 eV in the binding energy (29% of that one)."], "members": [{"member": "no defect", "note": "In r²SCAN+rVV10 the cell's moment is 4 μB at the upper landing and 2 at the top, so the barrier assumes that the spin changes freely on the way.", "r²SCAN+rVV10": 2.15, "HSE06+rVV10": 2.47, "rev-vdW-DF2": 1.81, "RPBE": 1.84}, {"member": "one S vacancy in the upper face", "r²SCAN+rVV10": 1.16, "HSE06+rVV10": 1.44, "rev-vdW-DF2": 0.54, "RPBE": 0.68}, {"member": "two S vacancies, one in each face and as close as they can be", "note": "In r²SCAN+rVV10 the cell's moment is 2 μB at the upper landing and 4 at the top, so the barrier assumes that the spin changes freely on the way.", "r²SCAN+rVV10": 1.53, "HSE06+rVV10": 1.05, "rev-vdW-DF2": 1.71, "RPBE": 1.52}], "agreement": {"margin": 0.1, "all methods": {"on_each_member's_sign": {"agree": 3, "disagree": 0}, "on_each_pair's_order": {"agree": 1, "disagree": 1, "too_close_to_tell": 1}}, "HSE06+rVV10 against r²SCAN+rVV10": {"on_each_member's_sign": {"agree": 3, "disagree": 0}, "on_each_pair's_order": {"agree": 2, "disagree": 1}, "mean_difference": 0.04, "mean_absolute_difference_as_percent_of_the_mean_size": 22.3, "mean_absolute_difference_in_changes_between_members_as_percent_of_their_mean_size": 80.8}, "rev-vdW-DF2 against r²SCAN+rVV10": {"on_each_member's_sign": {"agree": 3, "disagree": 0}, "on_each_pair's_order": {"agree": 2, "disagree": 0, "too_close_to_tell": 1}, "mean_difference": -0.26, "mean_absolute_difference_as_percent_of_the_mean_size": 23.6, "mean_absolute_difference_in_changes_between_members_as_percent_of_their_mean_size": 80.8}, "RPBE against r²SCAN+rVV10": {"on_each_member's_sign": {"agree": 3, "disagree": 0}, "on_each_pair's_order": {"agree": 3, "disagree": 0}, "mean_difference": -0.267, "mean_absolute_difference_as_percent_of_the_mean_size": 16.5, "mean_absolute_difference_in_changes_between_members_as_percent_of_their_mean_size": 47.5}}}, {"quantity": "the atom's binding energy in the deepest minimum that was found at the opening with the sheet's atoms in their places, from the free atom (positive where it binds), in eV", "methods_and_checks": ["Plane-wave PAW DFT in our DFT code, on a neutral, free-standing sheet. r²SCAN+rVV10 (in TaS₂ and NbS₂, rev-vdW-DF2) relaxed the minima and paths, which the learned potential PET-MAD-S 1.6 proposed, and the other functionals are single points at its structures. The barriers are unchecked, as we found no measured one for a metal's passage through a known opening. Against related measurements, mostly on supported sheets or bulk crystals, r²SCAN+rVV10 missed two of our marks. Taking a top under the free atom's energy plus 0.3 eV as passable, it gave 4 of 5 reported outcomes (3 of them inferred with DFT's help), but not the only one that was blocked, Au at bilayer silica. For K on graphene it gave a binding 46% (0.46 eV) stronger, and a height just over 7% lower, than those on graphite, against marks of 25% and 7%. It met our marks on 6 bond lengths in graphene's holes (1.2% off on average; 4 are EXAFS fits of N-doped carbon powders) and on adatoms' sites and magnetism (5 of 6 right, but not Co's site). The search can miss a lower path or minimum. A second one, with other random starts and twice the effort, moved 5 of 58 random cases' barriers by over 0.1 eV: one down by 0.4 eV (53%), and four up by 8 to 14%. Another learned potential led DFT to a barrier over 0.1 eV lower in 2 of 27 (by 4 to 5%), and to such a deeper minimum in 1 of 28 (by 7% of its binding). Cells about twice as large moved 10 barriers by 0.05 eV on average (1.5% of their mean, but 45% of the smallest), and their binding energies by up to 7%, though the cases that depend most on the k-mesh weren't among them. In 4 cases VASP, on the same structures, differed by up to 0.02 eV in the barrier (at most 8%) and up to 0.13 eV in the binding energy (29% of that one)."], "members": [{"member": "no defect", "r²SCAN+rVV10": 3.66, "HSE06+rVV10": 2.98, "rev-vdW-DF2": 3.88, "RPBE": 3.14}, {"member": "one S vacancy in the upper face", "r²SCAN+rVV10": 4.8, "HSE06+rVV10": 3.73, "rev-vdW-DF2": 5.13, "RPBE": 4.31}, {"member": "two S vacancies, one in each face and as close as they can be", "note": "In r²SCAN+rVV10 a minimum with an atom of the sheet out of its place lies 0.44 eV deeper.", "r²SCAN+rVV10": 4.28, "HSE06+rVV10": 3.21, "rev-vdW-DF2": 4.48, "RPBE": 3.67}], "agreement": {"margin": 0.1, "all methods": {"on_each_member's_sign": {"agree": 3, "disagree": 0}, "on_each_pair's_order": {"agree": 3, "disagree": 0}}, "HSE06+rVV10 against r²SCAN+rVV10": {"on_each_member's_sign": {"agree": 3, "disagree": 0}, "on_each_pair's_order": {"agree": 3, "disagree": 0}, "mean_difference": -0.94, "mean_absolute_difference_as_percent_of_the_mean_size": 22.1, "mean_absolute_difference_in_changes_between_members_as_percent_of_their_mean_size": 34.2}, "rev-vdW-DF2 against r²SCAN+rVV10": {"on_each_member's_sign": {"agree": 3, "disagree": 0}, "on_each_pair's_order": {"agree": 3, "disagree": 0}, "mean_difference": 0.25, "mean_absolute_difference_as_percent_of_the_mean_size": 5.9, "mean_absolute_difference_in_changes_between_members_as_percent_of_their_mean_size": 11.4}, "RPBE against r²SCAN+rVV10": {"on_each_member's_sign": {"agree": 3, "disagree": 0}, "on_each_pair's_order": {"agree": 3, "disagree": 0}, "mean_difference": -0.54, "mean_absolute_difference_as_percent_of_the_mean_size": 12.7, "mean_absolute_difference_in_changes_between_members_as_percent_of_their_mean_size": 10.5}}}]}